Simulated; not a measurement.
{"formula": "Ni3Cu4Zn", "space_group": "C2/m", "property": "orbital make-up of the electronic states", "method": {"name": "r²SCAN, with Löwdin's projections of the states", "program": "our DFT code", "known_error": "In our tests on 61 crystals, our DFT code and VASP agreed within 0.05 eV on a centre and 1 point on a share nine times in ten, but another choice of orbitals often changes a share by 10 to 60% of itself, and typically moves a centre by 0.1 eV, or by 0.3 for an early metal's d and 0.7 for a metal's p."}, "notes": ["Our DFT code projects the states on free atoms' orbitals, made orthogonal by Löwdin's method, and our own script averages over energy, so counts and shares are approximate.", "A shell's centre is the mean energy of the middle 80% of its filled states, over all its element's atoms, and its marks are the means around their 10% and 90% points. Its count includes its share of the bonds, so a formally empty shell has one too.", "In our tests against measurement (in arXiv:1505.05245 and arXiv:2007.11150), r²SCAN put the d states of Zn and Cd 1.6 to 3.2 eV too high.", "Energies are from the Fermi level, and states are counted down to −12 eV, or −17 for Zn 3d. A shell may have gaps between its marks, so its centre is a mean and needn't be a level. Weight in a distant band can pull a mark far out, and the centre too.", "Densities of states are of both spins, and are converged to about 5%, except beside narrow peaks and in dips. Those at the Fermi level are averaged over about 0.1 eV, so beside a steep edge they take in its tail.", "The rest of the states lies in shells that aren't named, such as most elements' outer s, or in no orbital, as between the atoms. Most metals' empty p shells aren't projected on, so their neighbours' counts and shares take in part of that weight."], "caution": "The crystal's structure or ground state is in some doubt; see the notes after the results.", "values": {"filled_shells": {"Ni 3d": {"electrons_per_atom": 8.9, "centre_eV": -1.65, "lower_mark_eV": -3.7, "upper_mark_eV": -0.5}, "Cu 3d": {"electrons_per_atom": 9.8, "centre_eV": -3.04, "lower_mark_eV": -4.5, "upper_mark_eV": -1.5}, "Zn 3d": {"electrons_per_atom": 10.0, "centre_eV": -7.62, "lower_mark_eV": -8.0, "upper_mark_eV": -6.8}}, "states_at_the_fermi_level_per_eV_per_atom": 0.47, "mean_states_per_eV_per_atom_in_ranges_from_the_fermi_level": {"−1.5 to 0 eV": 1.56, "−0.3 to 0 eV": 0.59, "0 to 0.3 eV": 0.45, "0 to 1.5 eV": 0.36}, "shares_at_the_fermi_level_percent": {"Ni 3d": 62, "Cu 3d": 11, "the rest": 27}, "states_at_the_fermi_level_per_eV_per_atom_of_its_element": {"Ni 3d": 0.77, "Cu 3d": 0.1, "Zn 3d": 0.009}}, "structure": {"cell": {"a": 17.038, "b": 2.536, "c": 4.283, "beta": 104.47}, "sites": [["Ni", "2a", 0, 0, 0], ["Ni", "4i", 0.2499, 0, 0.248], ["Cu", "4i", 0.1273, 0, 0.4676], ["Cu", "4i", 0.3739, 0, 0.029], ["Zn", "2d", 0, 0.5, 0.5]], "relaxed_in": "r²SCAN", "starting_structure": "a calculated one from the Alexandria database"}, "ground_state": {"method": "r²SCAN", "program": "our DFT code", "energy_above_hull_meV_per_atom": 46, "magnetic_order": "antiferromagnetic", "kind_of_order_is_decided_in_this_method": false}, "notes_on_the_results": {"notes": ["Within 1.5 eV of the Fermi level the density of states, per eV and atom and averaged over about 0.1 eV, is highest (2.20) at −0.85 eV. Within 1.5 eV of the Fermi level it is lowest (0.27) at the upper end of that range.", "The remaining notes are on the crystal's structure and ground state.", "Another structure of this formula, one from Alexandria in space group C2/m too but with its atoms arranged differently, lies 6 meV per atom below the crystal.", "The magnetic order is undecided, since the lowest states are too close to rank with confidence. DFT often gives a metal weak moments that the real one lacks, so this one's may not be real."]}, "run_times": {"this_property": ["Our DFT code, r²SCAN single point with density of states (16 atoms, 336 k-points, 1,560-point k-mesh for the density of states, spin-polarised): 2.8 min on 16 vCPUs (AMD EPYC)."]}}